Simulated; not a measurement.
{"title": "Al in place of Ga, by its depth in GaAs(001)-c(4×4)β", "sort": "surface segregation", "process": "epitaxy on GaAs from the vapour, or its doping, pretreatment or contamination", "equation": "Al (deep) + Ga (shallow) → Al (shallow) + Ga (deep)", "surface": "GaAs(001)-c(4×4)β: blocks of three As dimers on a whole layer of As. It is clean.", "series": [{"series": "surface segregation, as the dopant changes (its sublattice: cation sites; crystal: GaAs; face: (001)-c(4×4)β; cover: none)", "what_changes": "the dopant", "here": "Al"}, {"series": "surface segregation, as the face changes (dopant: Al; its sublattice: cation sites; crystal: GaAs; cover: none)", "what_changes": "the face", "here": "(001)-c(4×4)β"}, {"series": "surface segregation, as the strain changes (dopant: Al; its sublattice: cation sites; crystal: GaAs; face: (001)-c(4×4)β; cover: none)", "what_changes": "the strain", "here": "none"}], "method": {"slab": "The slab has 14 atomic layers, and was built at the bulk's r²SCAN+rVV10 lattice constants. Its lowest two layers are held, as is the underside's ending of H on three dangling bonds in four. The top's reconstruction and cover were chosen, and weren't tested against others. The dopant was relaxed from the lattice's sites. No other form, such as an interstitial, was searched for. For this record DFT relaxed all but the 28 held atoms of the slab's 122 (AlGa₄₇As₆₂H₁₂), in a periodic cell of 11.30 by 11.30 Å at 90° (1.28 nm²) that is 32.5 Å high.", "dft": "Plane-wave PAW DFT in our DFT code, with a cutoff of 510 eV (around which the plane waves fade out), a 2×2 mesh of k-points shifted from Γ by 0.5 and 0.5 of a step, Gaussian smearing of 0.02 eV and a dipole correction. Structures were converged on r²SCAN+rVV10's own forces, to 0.03 eV/Å unless a doubt says otherwise, by our optimiser, in which a learned potential only chooses the next point. Each energy is then a single point with a search for lower electronic states, magnetic ones included. The values in HSE06-D3(BJ), rev-vdW-DF2, RPBE and ωB97M-V are such single points on r²SCAN+rVV10's structures, and not those methods' own minima or saddles. RPBE has no dispersion term, so can put a state that dispersion binds, as it does a large adsorbed molecule, far too high.", "search": "Each slab was relaxed by DFT from the built lattice, with no search for rebuilt forms, so a lower form may exist."}, "known_errors": ["This sort of step missed our check against measurements. Against 6 measured segregation enthalpies on Si(001) and Ge(001), r²SCAN+rVV10 was off by 0.29 eV on average (53% of their mean size), and too low in 4. On the same structures the error was 0.30 eV (53%) in HSE06-D3(BJ), 0.26 eV (47%) in rev-vdW-DF2, 0.28 eV (51%) in RPBE. Of 9 differences over 0.3 eV between those cases, r²SCAN+rVV10 had the right sign in 8, and was off by 0.39 eV (72%) on average. The references are all one laboratory's, from growth that may not have reached equilibrium, and no compound was checked.", "On our structures, mostly of non-metals, VASP's single points repeated 133 of r²SCAN+rVV10's barriers to 0.008 eV on average (1% of their mean size), and 159 reaction energies to 0.012 eV (1%). A finer k-mesh moved such values by under 0.01 eV on average (under 1%), and by 0.17 eV at most.", "Segregation energies can depend more on the k-mesh than that average, where the dopant gives a carrier. A dopant can also give its carrier to the surface's own states, and its energy then needn't have levelled off by the deep reference's layer.", "Energies are electronic ones, extrapolated to no smearing, with no zero-point, thermal or entropy terms and no spin–orbit coupling. They hold for this slab and coverage, and the slab's size wasn't varied for this case."], "values": [{"quantity": "segregation energy to the third atomic layer", "definition": "The neutral slab's energy with the Al atom there, less that with it in the ninth atomic layer, so it's negative where the shallower site is favoured. There is one Al atom to 128 Å² of the face, so neither state is the dilute bulk's. Where a layer has several such sites, the lowest counts.", "eV": {"r²SCAN+rVV10": 0.02, "HSE06-D3(BJ)": 0.02, "rev-vdW-DF2": 0.05, "RPBE": 0.06, "ωB97M-V": 0.01}, "agreement": "The slab's 4 methods with dispersion agree on the sign, and span 0.04 eV."}, {"quantity": "segregation energy to the fifth atomic layer", "definition": "As for the value before, at this site.", "eV": {"r²SCAN+rVV10": -0.01, "HSE06-D3(BJ)": -0.01, "rev-vdW-DF2": 0.0, "RPBE": 0.0, "ωB97M-V": -0.01}, "agreement": "The slab's 4 methods with dispersion span 0.01 eV."}, {"quantity": "segregation energy to the seventh atomic layer", "definition": "As for the value before, at this site.", "eV": {"r²SCAN+rVV10": 0.0, "HSE06-D3(BJ)": 0.0, "rev-vdW-DF2": 0.0, "RPBE": 0.0, "ωB97M-V": 0.0}, "agreement": "The slab's 4 methods with dispersion span 0.00 eV."}], "states": {"about": "All of these are r²SCAN+rVV10's, unless a key names another method. An atom's number is its place in the cell, and a bonded neighbour is any atom within about 1.3 times the sum of the covalent radii, which at a saddle can be a mere contact. Bader's charges are left out where their basins were doubtful, and on a slab with covalent bonds between like atoms, where their signs can mislead. Löwdin's are on another scale, and are too positive by the electrons that their orbitals miss, as their mean shows. A slab's gap and edges are those of the whole thin slab at its k-points, surface states and underside included, so they aren't the material's own. Those points omit Γ, so they can overstate even the slab's gap, and serve only to compare states. The dipole is the whole cell's, and is positive where its positive end is on top.", "each": [{"state": "Al in the third atomic layer", "formula": "AlGa₄₇As₆₂H₁₂", "forms_relaxed_by_dft": 3, "bonded_neighbours_Å": {"Al18": "As24 2.45, As7 2.46, As25 2.49, As10 2.57"}, "loewdin_charges_e": {"Al18": 0.34, "mean of all atoms": 0.03}, "gap_eV": {"r²SCAN+rVV10": 1.23, "HSE06-D3(BJ)": 1.66}, "band_edges_from_the_vacuum_eV": {"r²SCAN+rVV10": {"highest_filled": -5.3, "lowest_empty": -4.06}, "HSE06-D3(BJ)": {"highest_filled": -5.5, "lowest_empty": -3.84}}, "dipole_e_Å": -0.41, "positions_Å": "As7 4.10 1.26 24.19; As10 7.07 4.31 23.75; Al18 5.51 2.59 22.67; As24 7.00 1.36 21.15; As25 4.15 4.14 21.27"}, {"state": "Al in the fifth atomic layer", "formula": "AlGa₄₇As₆₂H₁₂", "forms_relaxed_by_dft": 3, "bonded_neighbours_Å": {"Al36": "As28 2.43, As42 2.45, As43 2.45, As25 2.49"}, "loewdin_charges_e": {"Al36": 0.36, "mean of all atoms": 0.03}, "gap_eV": {"r²SCAN+rVV10": 1.25, "HSE06-D3(BJ)": 1.68}, "band_edges_from_the_vacuum_eV": {"r²SCAN+rVV10": {"highest_filled": -5.3, "lowest_empty": -4.05}, "HSE06-D3(BJ)": {"highest_filled": -5.5, "lowest_empty": -3.83}}, "dipole_e_Å": -0.41, "positions_Å": "As25 4.14 4.14 21.27; As28 7.01 7.01 20.87; Al36 5.51 5.51 19.69; As42 6.98 4.15 18.29; As43 4.15 6.98 18.28"}, {"state": "Al in the seventh atomic layer", "formula": "AlGa₄₇As₆₂H₁₂", "forms_relaxed_by_dft": 3, "bonded_neighbours_Å": {"Al52": "As60 2.45, As58 2.45, As42 2.46, As44 2.46"}, "loewdin_charges_e": {"Al52": 0.36, "mean of all atoms": 0.03}, "gap_eV": {"r²SCAN+rVV10": 1.25, "HSE06-D3(BJ)": 1.67}, "band_edges_from_the_vacuum_eV": {"r²SCAN+rVV10": {"highest_filled": -5.3, "lowest_empty": -4.06}, "HSE06-D3(BJ)": {"highest_filled": -5.51, "lowest_empty": -3.83}}, "dipole_e_Å": -0.41, "positions_Å": "As42 6.98 4.15 18.29; As44 9.86 7.04 18.28; Al52 8.40 5.60 16.92; As58 9.82 4.19 15.50; As60 7.01 7.00 15.48"}, {"state": "Al in the ninth atomic layer", "formula": "AlGa₄₇As₆₂H₁₂", "forms_relaxed_by_dft": 3, "bonded_neighbours_Å": {"Al68": "As57 2.44, As74 2.44, As75 2.45, As60 2.45"}, "loewdin_charges_e": {"Al68": 0.36, "mean of all atoms": 0.03}, "gap_eV": {"r²SCAN+rVV10": 1.25, "HSE06-D3(BJ)": 1.68}, "band_edges_from_the_vacuum_eV": {"r²SCAN+rVV10": {"highest_filled": -5.31, "lowest_empty": -4.06}, "HSE06-D3(BJ)": {"highest_filled": -5.51, "lowest_empty": -3.84}}, "dipole_e_Å": -0.41, "positions_Å": "As57 4.18 4.19 15.44; As60 7.01 7.00 15.48; Al68 5.59 5.61 14.05; As74 7.00 4.17 12.66; As75 4.20 7.02 12.62"}]}, "run_times": ["r²SCAN+rVV10 relaxation in our DFT code, with the learned potential PET-MAD choosing the steps, 12 runs (122 atoms): 148 to 329 s each on 16 vCPUs (AMD EPYC 9755, AMD EPYC 9R45, Intel Xeon 6975P-C, Intel Xeon Platinum 8488C).", "r²SCAN+rVV10 single point in our DFT code, with a search for lower electronic states, 12 runs (122 atoms): 226 to 1,130 s each on 16 vCPUs (AMD EPYC, Intel Xeon).", "rev-vdW-DF2 single point in our DFT code, with a search for lower electronic states, 4 runs (122 atoms): 231 to 603 s each on 16 vCPUs (AMD EPYC, Intel Xeon).", "RPBE single point in our DFT code, with a search for lower electronic states, 4 runs (122 atoms): 225 to 453 s each on 16 vCPUs (AMD EPYC, Intel Xeon).", "HSE06-D3(BJ) single point in our DFT code, with a search for lower electronic states, 4 runs (122 atoms): 1,320 to 2,821 s each on 32 vCPUs (AMD EPYC 9755, Intel Xeon).", "ωB97M-V single point in our DFT code, with a search for lower electronic states, 4 runs (122 atoms): 3,404 to 5,357 s each on 32 vCPUs (AMD EPYC, Intel Xeon)."]}